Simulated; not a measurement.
{"material": "amorphous SiO₂/largely crystalline HfO₂ with an oxide layer of 50% Ta and 50% Y", "family": "dipole layers between amorphous silica and largely crystalline hafnia", "design": {"dopant": "Y", "codopant": "Ta", "share": 50}, "added_cations_1e14_per_cm2": {"Ta": 3.63, "Y": 3.63}, "method": "Learned potentials made this structure. NEP89 quenched the two films, and PET-MAD relaxed them, and then, with every mass set to 25 u, melted the middle of the stack at 5000 K, held it at 3200 K for 4.5 ps, cooled it to 1400 K in 9 ps and then to 100 K, and relaxed it. r²SCAN at 500 eV (PAW, Γ point, dipole correction) then relaxed it for up to 12 steps, towards 0.12 eV/Å. Atoms tagged 0 stayed where the potentials put them, and those tagged 2 moved as one body. The undoped stacks' and crystalline oxides' values were calculated beforehand in the DFT code, with the same PAW files. A threshold shift is the vacuum step of a blank, which is the same stack with a layer of HfO₂, less this stack's.", "check_against_measurements": "This method missed its check: for six elements, differences between mean shifts were 0.32 V off, where 0.25 was allowed and predicting no change gives 0.44. That supports a large change's direction, and not its size. The other quantities are unchecked. Measured with Y alone, in other stacks: −0.14 V for 0.1 nm of its oxide, and −0.22 V for 0.7 nm (Zheng et al., IEEE Transactions on Electron Devices, 2022).", "limits": "There is no silicon channel, gate metal or fixed charge, and the layer was put at the interface by hand. The potentials have no explicit long-range electrostatics. PET-MAD's energies favour large dipoles more than r²SCAN's do, so it probably exaggerates differences between layers. The slab's free faces can set its gap. The melt's height is fixed by an assumed volume for each oxide, which the added thickness mostly repeats.", "note": "This is one small glass. Its step scatters from glass to glass by 0.6 to 1.2 V, depending on the layer, so only the mean of many is a prediction. A state's shares are as the DFT code divides it among the atoms, and another division would give other shares.", "zero_of_the_shifts": "The blank only adds HfO₂ to HfO₂, which should shift nothing, yet its vacuum step lies 0.26 ± 0.05 V from that of the stack with no layer, for an unknown cause. So the zero of these shifts is unsure by about that much, and those from the blank were mostly more negative than the measured ones. This layer's mean shift is negative from the blank and positive from the stack with no layer, so the calculation doesn't show which way it moves a threshold.", "threshold_shift_of_all_cells_V": {"mean": -0.255, "standard_error": 0.076, "cells": 125, "mean_from_the_stack_with_no_layer": 0.014}, "r2SCAN": {"vacuum_step_hafnia_less_silica_eV": -0.237, "slab_gap_eV": 3.17, "highest_filled_state_shares": {"Si": 0.0, "O": 0.96, "Hf": 0.04, "Y": 0.0, "Ta": 0.0}, "lowest_empty_state_shares": {"Si": 0.04, "O": 0.39, "Hf": 0.0, "Y": 0.08, "Ta": 0.49}, "threshold_shift_V": -0.725, "largest_force_left_eV_per_angstrom": 0.106, "dopants": {"Ta": {"effective_coordination_number": 4.6, "oxygen_bond_angstrom": 1.911, "share_of_its_oxygens_on_Si": 0.58, "share_of_its_oxygens_on_Hf": 0.16}, "Y": {"effective_coordination_number": 5.25, "oxygen_bond_angstrom": 2.277, "share_of_its_oxygens_on_Si": 0.65, "share_of_its_oxygens_on_Hf": 0.12}}, "Si_O_Si_bridges": 36, "oxygens_on_one_Si": 24, "O_O_bonds": 0}, "structure_from_the_learned_potentials": {"cell_angstrom": [10.5, 10.5, 30.0], "elements": "Si O Si O O Si Si O Si O O O O Si O Si O O O O Si O Si O O Si Si Si O O O O Si O O Si O O O Si O O O Si O Si O O O O O O O Si Si O O O O O O O Si Si Si O Si O O Si O O Hf Hf Hf Hf Hf O O O Hf Hf O Hf Hf O O O O O O Hf O O O O O O Hf Hf O Hf O O O O O O Hf O O O Hf O Hf O Hf Hf O O O O O Hf O Hf O O O O O Hf Hf O Hf Hf O O O O O O O O O O O O O O O Y O O Y Ta O Ta O O O Ta O Y Ta O Y O", "tags": "111100101001000000000101111000010101001010100010101100110001111111110011222122222111221121121212111112121112121222121121221212121221122121112122111111111111111111111111", "positions_angstrom": [[7.573, 4.935, 9.294], [5.39, 1.552, 12.293], [9.693, 3.563, 13.661], [10.31, 4.164, 16.534], [0.617, 8.298, 5.97], [5.634, 7.336, 8.651], [5.575, 4.916, 11.691], [6.863, 6.361, 9.1], [3.109, 0.494, 15.497], [8.092, 10.269, 8.046], [0.619, 5.64, 6.106], [4.919, 8.078, 9.894], [3.835, 1.949, 5.48], [0.667, 4.243, 6.936], [4.625, 6.351, 7.825], [8.202, 0.136, 6.452], [4.425, 3.103, 7.721], [7.179, 9.641, 5.64], [0.771, 4.534, 8.534], [8.822, 2.155, 8.681], [4.677, 1.736, 8.56], [6.583, 4.233, 10.533], [8.435, 2.931, 7.314], [2.34, 8.823, 9.725], [5.743, 3.945, 13.012], [4.858, 8.418, 15.684], [4.057, 1.149, 11.467], [1.352, 7.004, 6.566], [7.817, 1.752, 6.329], [5.42, 7.312, 5.478], [9.778, 3.491, 6.614], [0.047, 9.872, 10.66], [3.579, 0.453, 6.123], [6.124, 6.406, 11.905], [2.006, 3.444, 6.503], [3.61, 8.645, 10.671], [9.753, 10.49, 5.972], [1.272, 7.04, 8.2], [3.253, 7.496, 11.747], [5.799, 8.831, 6.045], [3.89, 10.05, 11.423], [2.869, 7.014, 6.018], [9.12, 0.837, 13.436], [7.788, 0.97, 9.095], [6.238, 1.427, 8.884], [0.658, 9.84, 6.468], [9.093, 5.232, 9.817], [2.009, 0.063, 5.913], [10.411, 7.468, 9.949], [0.725, 9.852, 8.077], [7.917, 0.723, 10.699], [7.613, 0.512, 17.227], [3.978, 0.544, 7.701], [3.627, 3.347, 6.326], [2.633, 6.015, 11.78], [10.017, 5.136, 14.025], [5.976, 8.555, 7.638], [4.214, 4.76, 5.727], [7.401, 4.099, 7.837], [3.889, 9.626, 15.244], [8.471, 8.447, 17.564], [3.946, 1.801, 9.996], [7.201, 9.475, 17.272], [0.59, 6.019, 9.269], [10.378, 2.896, 17.546], [3.92, 4.964, 11.58], [0.732, 8.995, 9.525], [6.486, 9.308, 18.766], [4.566, 9.791, 5.562], [4.319, 6.324, 6.222], [2.587, 0.783, 16.957], [1.512, 5.664, 10.601], [6.849, 4.378, 22.99], [9.436, 2.625, 24.088], [4.186, 9.627, 24.081], [5.093, 6.055, 20.402], [9.438, 9.624, 24.086], [8.289, 0.878, 24.514], [5.44, 6.126, 22.505], [2.718, 6.127, 22.701], [1.602, 4.378, 22.992], [7.57, 4.438, 18.956], [1.253, 2.867, 18.384], [2.685, 0.958, 18.973], [9.435, 6.123, 24.088], [5.48, 4.38, 24.465], [9.029, 5.784, 19.355], [1.295, 4.542, 20.862], [0.229, 7.88, 24.454], [9.081, 2.867, 18.603], [4.331, 7.68, 16.984], [1.602, 7.878, 22.984], [1.769, 7.391, 16.385], [8.288, 4.378, 24.516], [9.414, 7.914, 20.601], [0.229, 4.373, 24.462], [9.772, 6.557, 16.142], [1.442, 0.646, 20.552], [0.02, 8.281, 16.77], [2.892, 7.649, 18.368], [4.144, 0.839, 20.532], [6.851, 7.873, 22.986], [9.224, 3.633, 12.122], [2.715, 2.63, 22.704], [0.435, 2.681, 14.111], [3.128, 4.216, 14.527], [6.358, 9.024, 16.003], [0.191, 2.62, 22.506], [5.162, 2.613, 20.425], [7.97, 6.124, 22.694], [3.575, 9.626, 18.826], [5.436, 2.636, 22.505], [6.852, 0.878, 22.986], [2.715, 9.628, 22.693], [0.274, 9.525, 20.368], [5.478, 0.879, 24.453], [5.068, 9.529, 20.325], [2.531, 4.349, 19.316], [8.289, 7.87, 24.514], [4.024, 4.338, 20.786], [7.965, 2.629, 22.7], [3.039, 7.881, 24.511], [0.929, 8.92, 18.461], [4.186, 2.629, 24.091], [4.061, 7.77, 20.299], [1.6, 0.877, 22.987], [9.194, 10.44, 19.663], [3.039, 0.876, 24.512], [3.707, 2.688, 18.921], [0.188, 9.629, 22.501], [5.48, 7.878, 24.457], [7.873, 7.636, 19.425], [7.865, 1.198, 19.073], [3.038, 4.381, 24.522], [4.187, 6.128, 24.09], [0.237, 6.251, 20.406], [5.438, 9.623, 22.498], [6.55, 7.902, 20.904], [6.631, 4.377, 20.818], [1.441, 7.842, 20.872], [0.195, 6.123, 22.507], [6.678, 0.916, 20.745], [0.229, 0.873, 24.46], [7.962, 9.625, 22.704], [6.448, 2.723, 18.854], [6.509, 6.196, 18.933], [8.333, 3.4, 14.561], [1.65, 5.952, 13.041], [10.122, 9.552, 15.323], [3.821, 5.794, 18.74], [1.37, 6.075, 18.746], [9.927, 5.906, 11.89], [10.218, 1.563, 16.576], [1.785, 0.477, 14.516], [8.906, 9.643, 11.981], [6.764, 7.514, 13.305], [6.855, 9.278, 12.876], [10.475, 0.871, 14.842], [8.672, 7.482, 12.538], [7.512, 6.335, 14.663], [4.149, 1.681, 14.96], [8.575, 5.163, 15.641], [2.982, 2.064, 12.367], [7.458, 2.206, 12.354], [4.07, 2.966, 13.628], [7.44, 4.666, 16.973], [1.404, 5.528, 15.241], [5.136, 7.527, 14.356]]}, "structure_after_r2SCAN": {"cell_angstrom": [10.5, 10.5, 30.0], "elements": "Si O Si O O Si Si O Si O O O O Si O Si O O O O Si O Si O O Si Si Si O O O O Si O O Si O O O Si O O O Si O Si O O O O O O O Si Si O O O O O O O Si Si Si O Si O O Si O O Hf Hf Hf Hf Hf O O O Hf Hf O Hf Hf O O O O O O Hf O O O O O O Hf Hf O Hf O O O O O O Hf O O O Hf O Hf O Hf Hf O O O O O Hf O Hf O O O O O Hf Hf O Hf Hf O O O O O O O O O O O O O O O Y O O Y Ta O Ta O O O Ta O Y Ta O Y O", "tags": "111100101001000000000101111000010101001010100010101100110001111111110011222122222111221121121212111112121112121222121121221212121221122121112122111111111111111111111111", "positions_angstrom": [[7.596, 4.944, 9.278], [5.459, 1.369, 12.275], [9.838, 3.16, 13.578], [10.411, 3.75, 16.455], [0.617, 8.298, 5.97], [5.634, 7.336, 8.651], [5.613, 4.8, 11.64], [6.863, 6.361, 9.1], [3.296, 0.15, 15.451], [8.092, 10.269, 8.046], [0.619, 5.64, 6.106], [4.953, 8.04, 9.926], [3.835, 1.949, 5.48], [0.667, 4.243, 6.936], [4.625, 6.351, 7.825], [8.202, 0.136, 6.452], [4.425, 3.103, 7.721], [7.179, 9.641, 5.64], [0.771, 4.534, 8.534], [8.822, 2.155, 8.681], [4.677, 1.736, 8.56], [6.637, 4.198, 10.463], [8.435, 2.931, 7.314], [2.411, 8.772, 9.635], [5.756, 3.791, 12.93], [5.009, 8.025, 15.647], [4.096, 1.061, 11.456], [1.352, 7.004, 6.566], [7.817, 1.752, 6.329], [5.42, 7.312, 5.478], [9.778, 3.491, 6.614], [0.238, 9.918, 10.69], [3.579, 0.453, 6.123], [6.217, 6.267, 11.909], [2.006, 3.444, 6.503], [3.61, 8.58, 10.664], [9.753, 10.49, 5.972], [1.272, 7.04, 8.2], [3.191, 7.439, 11.724], [5.799, 8.831, 6.045], [3.868, 9.977, 11.423], [2.869, 7.014, 6.018], [9.268, 0.41, 13.362], [7.788, 0.97, 9.095], [6.238, 1.427, 8.884], [0.658, 9.84, 6.468], [9.151, 5.282, 9.761], [2.009, 0.063, 5.913], [10.38, 7.557, 9.909], [0.725, 9.852, 8.077], [7.961, 0.566, 10.657], [7.797, 0.048, 17.088], [3.978, 0.544, 7.701], [3.627, 3.347, 6.326], [2.661, 5.921, 11.72], [10.172, 4.715, 13.982], [5.976, 8.555, 7.638], [4.214, 4.76, 5.727], [7.401, 4.099, 7.837], [4.165, 9.33, 15.23], [8.658, 7.991, 17.508], [3.974, 1.764, 10.01], [7.398, 9.011, 17.184], [0.488, 6.04, 9.254], [10.503, 2.467, 17.446], [3.977, 4.944, 11.416], [0.801, 9.008, 9.513], [6.671, 8.883, 18.669], [4.566, 9.791, 5.562], [4.319, 6.324, 6.222], [2.724, 0.383, 16.902], [1.441, 5.684, 10.589], [6.99, 3.916, 22.912], [9.577, 2.163, 24.01], [4.327, 9.166, 24.003], [5.232, 5.606, 20.33], [9.579, 9.163, 24.008], [8.43, 0.417, 24.436], [5.581, 5.664, 22.427], [2.859, 5.665, 22.623], [1.743, 3.916, 22.914], [7.706, 3.97, 18.881], [1.373, 2.465, 18.284], [2.834, 0.495, 18.931], [9.576, 5.662, 24.01], [5.621, 3.919, 24.387], [9.157, 5.301, 19.322], [1.445, 4.095, 20.769], [0.37, 7.418, 24.376], [9.196, 2.399, 18.475], [4.467, 7.302, 16.941], [1.743, 7.416, 22.907], [1.923, 7.023, 16.319], [8.429, 3.916, 24.438], [9.565, 7.477, 20.477], [0.37, 3.912, 24.384], [9.926, 6.174, 16.057], [1.591, 0.196, 20.504], [0.199, 7.899, 16.727], [3.053, 7.24, 18.362], [4.275, 0.4, 20.494], [6.992, 7.411, 22.908], [9.305, 3.293, 12.056], [2.856, 2.168, 22.627], [0.578, 2.264, 13.979], [3.252, 3.956, 14.599], [6.586, 8.488, 15.906], [0.332, 2.158, 22.428], [5.29, 2.168, 20.355], [8.111, 5.662, 22.616], [3.78, 9.213, 18.756], [5.577, 2.174, 22.427], [6.993, 0.416, 22.909], [2.856, 9.167, 22.615], [0.408, 9.088, 20.31], [5.619, 0.418, 24.375], [5.247, 9.117, 20.266], [2.667, 3.906, 19.226], [8.43, 7.409, 24.436], [4.161, 3.892, 20.699], [8.106, 2.168, 22.622], [3.18, 7.42, 24.434], [1.125, 8.543, 18.407], [4.327, 2.168, 24.013], [4.225, 7.343, 20.221], [1.741, 0.416, 22.909], [9.381, 10.055, 19.548], [3.18, 0.414, 24.434], [3.839, 2.234, 18.856], [0.329, 9.167, 22.423], [5.621, 7.416, 24.38], [8.01, 7.152, 19.342], [7.981, 0.72, 18.96], [3.179, 3.919, 24.444], [4.328, 5.666, 24.012], [0.382, 5.797, 20.33], [5.579, 9.162, 22.42], [6.706, 7.448, 20.814], [6.769, 3.918, 20.736], [1.588, 7.39, 20.777], [0.336, 5.661, 22.43], [6.807, 0.409, 20.642], [0.37, 0.411, 24.382], [8.103, 9.163, 22.626], [6.582, 2.259, 18.781], [6.64, 5.724, 18.85], [8.459, 2.986, 14.466], [1.758, 5.688, 13.022], [10.347, 9.138, 15.247], [3.952, 5.367, 18.668], [1.49, 5.657, 18.648], [10.027, 5.581, 11.953], [10.397, 1.15, 16.451], [2.009, 0.094, 14.42], [9.022, 9.315, 11.785], [6.91, 7.27, 13.341], [7.013, 9.029, 12.868], [10.676, 0.448, 14.732], [8.824, 7.212, 12.54], [7.654, 5.928, 14.578], [4.3, 1.391, 14.958], [8.719, 4.767, 15.578], [3.067, 1.97, 12.399], [7.572, 1.823, 12.468], [4.203, 2.742, 13.681], [7.585, 4.259, 16.894], [1.517, 5.194, 15.246], [5.223, 7.153, 14.296]]}, "run_times": ["melt and quench of 2 cells with the learned potential PET-MAD, 64 runs (168 atoms): 2,266 to 6,217 s each on 4 vCPUs (AMD EPYC, Intel Xeon).", "r²SCAN relaxation, 128 runs (168 atoms): 132 to 744 s each on 16 vCPUs (AMD EPYC, Intel Xeon).", "HSE06 single point, 4 runs (168 atoms): 416 to 631 s each on 16 vCPUs (AMD EPYC)."]}